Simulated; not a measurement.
{"reaction": "BMe2(OiPr) → BMe2 + OiPr", "what": "Loss of OiPr from isopropoxydimethylborane as a radical, in the gas", "ligands": {"Me": "methyl", "OiPr": "isopropoxo"}, "about": "Each species is calculated as one uncharged molecule in vacuum, in its lowest form found, whatever its form in a real solid, liquid or vapour. Molecules are chosen to fill series, and some have never been made.", "series": ["Loss of OiPr from MMe2(OiPr) as a radical, in the gas", "Loss of X from BMe2X as a radical, in the gas", "Loss of OiPr from B(OiPr)Z2 as a radical, in the gas"], "method": {"program": "The DFT code, in Gaussian basis sets, with all electrons and scalar relativity (X2C).", "structures": "Shapes, conformers and spins were searched with the learned potential OrbMol-v2. The lowest few of each spin were then relaxed in PBE0-D3(BJ), which also gave the harmonic vibrations. That used x2c-TZVPPall on C and H, and the energies' basis on other atoms.", "energies": "Single points on those structures, each with a search for lower electronic states, in x2c-TZVPPall (quadruple zeta from K on) with added diffuse functions, and with no counterpoise correction. Open shells are unrestricted, and so is a singlet where that lowers it. Each species has the spin that is lowest in ωB97M-V, which is the main method. ωB97M(2) is a double hybrid.", "CCSD(T)": "On restricted Hartree–Fock orbitals, in x2c-TZVPPall, plus MP2's change on going to x2c-QZVPPall with added diffuse functions. Hf to Hg instead have cc-pwCVTZ-PP and cc-pwCVQZ-PP, with core potentials. The valence is correlated, with any shells just under it, and the rest is frozen. It isn't extrapolated to a complete basis.", "thermal_terms": "An ideal gas at 1 bar, of rigid rotors with PBE0-D3(BJ)'s unscaled harmonic vibrations. The entropy of modes under about 100 cm⁻¹ is damped by Grimme's formula. Only one conformer counts, so entropies and free energies of floppy molecules are rough. All the methods share these terms, and the spin–orbit shift.", "charges_and_bond_orders": "Intrinsic charges and spin populations come from the DFT code's own form of intrinsic atomic orbitals, and bond orders are Wiberg–Mayer indices in similar orbitals.", "spin_orbit_coupling": "Only degenerate radicals' first-order lowering is counted, from their PBE0 orbitals, or for a free atom from the DFT code's built-in PBE atom."}, "check_against_measurements": "This reaction counts as unchecked, as the check had too few cases like it. On 36 measured main-group bond enthalpies (nearly all to H, halogens or alkyls, and none of them to Ga or In), ωB97M-V is off by a mean of 10 kJ/mol (3.1%), and passes the marks that were set beforehand.", "check_of_the_search": "Of 139 random reactions that were searched again, with 2.5 times the effort and other random starts, 0 of 263 species and 2 of 32 saddles came out over 4 kJ/mol lower. The largest fall in a barrier was 41 kJ/mol (13%). The reaction enthalpies moved by a mean of 0.1 kJ/mol (0.04%). That leaves out 1 whose repeat hadn't ended.", "products_less_reactants": {"enthalpy_at_298_K_kJ_per_mol": {"ωB97M-V": 578.1, "PBE0-D3(BJ)": 551.3, "r²SCAN-D4": 539.1, "ωB97M(2)": 581.4, "CCSD(T)": 581.3}, "agreement": "The 5 values agree on its sign. They span 42 kJ/mol, or 7% of ωB97M-V's.", "its_parts_kJ_per_mol": {"ωB97M-V electronic energy": 597.3, "spin–orbit shift": 0.0, "PBE0-D3(BJ) zero-point energy": -22.5, "heating to 298 K": 3.3}, "PBE0-D3(BJ)_entropy_at_298_K_J_per_mol_K": 189, "ωB97M-V_Gibbs_energy_at_1_bar_kJ_per_mol": {"298 K": 522, "500 K": 482, "700 K": 442}, "D3(BJ)_dispersion's_part_of_PBE0's_value_kJ_per_mol": 9.8}, "the_broken_bond_in_PBE0-D3(BJ)": {"ligand": "OiPr", "distances_Å": {"B–O": 1.358}, "bond_order": 1.22, "relaxed_force_constant_N_per_m": 623, "ligand's_intrinsic_charge_e": -0.16, "ligand's_Bader_charge_e": -0.78, "electronic_energy_to_part_the_unrelaxed_fragments_kJ_per_mol": 582, "their_relaxation_afterwards_kJ_per_mol": {"the rest": -7, "the ligand": -6}}, "ceilings_on_the_rate": {"method": "A rough ceiling, as no path was searched: the equilibrium constant, times the rate at which the two products would rejoin if every collision of hard spheres 5 Å across did so, and at most kT/h. A barrier to rejoining, a change of spin or the need to line up makes the real rate lower, perhaps by powers of ten. It's the forward rate alone, in the high-pressure limit, so a small molecule at a reactor's pressure can be far slower, and a surface far faster. The rates aren't checked against measurements, and an error of 10 kJ/mol changes one 8-fold at 300 °C. The methods share their entropies, whose error can be tenfold too, and isn't in the spread.", "200 °C": {"log10_of_the_rate_per_s": {"ωB97M-V": -43.9, "PBE0-D3(BJ)": -40.9, "r²SCAN-D4": -39.6, "ωB97M(2)": -44.3, "CCSD(T)": -44.2}, "spread_across_methods_in_powers_of_ten": 4.7, "in_ωB97M-V": {"set_by": "the products' parting", "ΔH_kJ_per_mol": 578, "log10_of_the_prefactor_of_exp(−ΔH/RT)_per_s": 19.9}}, "300 °C": {"log10_of_the_rate_per_s": {"ωB97M-V": -32.7, "PBE0-D3(BJ)": -30.3, "r²SCAN-D4": -29.2, "ωB97M(2)": -33.0, "CCSD(T)": -33.0}, "spread_across_methods_in_powers_of_ten": 3.9, "in_ωB97M-V": {"set_by": "the products' parting", "ΔH_kJ_per_mol": 577, "log10_of_the_prefactor_of_exp(−ΔH/RT)_per_s": 19.9}}, "400 °C": {"log10_of_the_rate_per_s": {"ωB97M-V": -24.9, "PBE0-D3(BJ)": -22.8, "r²SCAN-D4": -21.9, "ωB97M(2)": -25.2, "CCSD(T)": -25.1}, "spread_across_methods_in_powers_of_ten": 3.3, "in_ωB97M-V": {"set_by": "the products' parting", "ΔH_kJ_per_mol": 577, "log10_of_the_prefactor_of_exp(−ΔH/RT)_per_s": 19.9}}}, "species": [{"species": "BMe2(OiPr)", "name": "isopropoxydimethylborane", "formula": "C5H13BO", "spin": "singlet", "starts_relaxed": {"by the learned potential": 32, "by DFT, until clearly higher": 1}, "in_PBE0-D3(BJ)": {"bonds_to_the_centre": [{"ligand": "Me", "count": 2, "distances_Å": {"B–C": 1.57}, "bond_order": 1.0, "relaxed_force_constant_N_per_m": 372, "ligand's_intrinsic_charge_e": -0.15}, {"ligand": "OiPr", "count": 1, "distances_Å": {"B–O": 1.358}, "bond_order": 1.22, "relaxed_force_constant_N_per_m": 623, "ligand's_intrinsic_charge_e": -0.16}], "angles_degrees": {"C–B–C": [122], "C–B–O": [116, 122]}, "centre's_charge_e": {"intrinsic": 0.47, "Bader": 2.12}, "dipole_moment_D": 1.38, "highest_filled_level_eV": -7.98, "orbital_gap_eV": 7.76, "zero_point_energy_kJ_per_mol": 463.7, "entropy_at_298_K_J_per_mol_K": 402, "strongest_harmonic_infrared_bands_[cm⁻¹,km/mol]": [[1339, 156], [1375, 210], [1390, 216], [1470, 68], [3133, 81]], "atoms_Å": "B 0.000 0.000 0.000; C 1.135 -0.437 0.993; H 1.101 0.161 1.909; H 0.970 -1.472 1.315; H 2.134 -0.366 0.563; C -1.512 0.070 0.451; H -1.842 1.114 0.507; H -2.191 -0.427 -0.247; H -1.666 -0.365 1.439; C 0.178 1.835 -3.074; C -0.493 0.726 -2.294; C -0.818 -0.472 -3.160; O 0.396 0.324 -1.258; H -0.472 2.187 -3.877; H 0.410 2.678 -2.422; H 1.111 1.476 -3.513; H -1.416 1.111 -1.849; H 0.097 -0.882 -3.592; H -1.489 -0.189 -3.974; H -1.302 -1.256 -2.575"}}, {"species": "BMe2", "name": "dimethylboron", "formula": "C2H6B", "spin": "doublet", "⟨S²⟩_in_ωB97M-V": 0.751, "starts_relaxed": {"by the learned potential": 16, "by DFT, until clearly higher": 1}, "in_PBE0-D3(BJ)": {"bonds_to_the_centre": [{"ligand": "Me", "count": 2, "distances_Å": {"B–C": 1.544}, "bond_order": 1.09, "relaxed_force_constant_N_per_m": 382, "ligand's_intrinsic_charge_e": -0.12}], "angles_degrees": {"C–B–C": [129]}, "centre's_charge_e": {"intrinsic": 0.25, "Bader": 1.37}, "centre's_intrinsic_spin_population": 0.91, "dipole_moment_D": 1.06, "highest_filled_level_eV": -4.94, "orbital_gap_eV": 4.09, "zero_point_energy_kJ_per_mol": 193.3, "entropy_at_298_K_J_per_mol_K": 291, "strongest_harmonic_infrared_bands_[cm⁻¹,km/mol]": [[1009, 20], [1174, 29], [1328, 125], [1450, 16], [3056, 39]], "atoms_Å": "B 0.000 0.000 0.000; C -0.591 -1.391 -0.316; H -1.678 -1.278 -0.183; H -0.285 -2.186 0.365; H -0.435 -1.714 -1.353; C 0.295 1.178 -0.953; H -0.325 1.179 -1.859; H 1.333 1.023 -1.287; H 0.269 2.165 -0.491"}}, {"species": "OiPr", "name": "isopropoxyl radical", "formula": "C3H7O", "smiles": "CC(C)[O]", "spin": "doublet", "⟨S²⟩_in_ωB97M-V": 0.754}], "run_times": ["search over shapes, conformers and spins, with the learned potential OrbMol-v2, 3 runs (9 to 20 atoms): 14 to 55 s each on 4 vCPUs (AMD EPYC).", "PBE0-D3(BJ) relaxations and vibrations, in the DFT code (20 atoms): 66 s on 8 vCPUs (AMD EPYC).", "single points in four functionals, with PBE0's charges and bond orders, in the DFT code (20 atoms): 86 s on 8 vCPUs (AMD EPYC).", "PBE0-D3(BJ) relaxations and vibrations, in the DFT code, 2 runs (9 to 11 atoms): 35 to 55 s each on 4 vCPUs (AMD EPYC).", "single points in four functionals, with PBE0's charges and bond orders, in the DFT code, 2 runs (9 to 11 atoms): 49 to 56 s each on 4 vCPUs (AMD EPYC).", "CCSD(T) in a triple-zeta basis, and MP2 in a quadruple-zeta one, in the DFT code (20 atoms): 299 s on 16 vCPUs (AMD EPYC).", "CCSD(T) in a triple-zeta basis, and MP2 in a quadruple-zeta one, in the DFT code, 2 runs (9 to 11 atoms): 32 to 95 s each on 8 vCPUs (AMD EPYC).", "PBE0-D3(BJ) single points of the two unrelaxed fragments, in the DFT code (11 atoms): 18 s on 4 vCPUs (AMD EPYC)."]}